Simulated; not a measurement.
{"formula": "LaNiScS3", "space_group": "P2_1/m", "property": "band gap", "method": {"name": "HSE06, without phonons or spin–orbit coupling", "program": "dft", "known_error": "In our tests HSE06 left no gap in two magnets that are measured to have one of about 1 eV or more."}, "notes": ["The calculation keeps the crystal's symmetry, so it could miss a gap that needs orbitals or charges to order, or atoms to pair."], "caution": "The crystal's structure or ground state is in some doubt; see the notes after the results.", "values": {"band_gap_eV": 0.0, "sizes_of_the_largest_moments_within_atomic_spheres_μB": {"Ni": 0.33}}, "structure": {"cell": {"a": 7.797, "b": 3.782, "c": 8.304, "beta": 104.5}, "sites": [["La", "2e", 0.1908, 0.25, 0.2475], ["Ni", "2e", 0.0932, 0.25, 0.5912], ["Sc", "2e", 0.677, 0.25, 0.1691], ["S", "2e", 0.1052, 0.25, 0.8648], ["S", "2e", 0.5601, 0.25, 0.84], ["S", "2e", 0.7812, 0.25, 0.4793]], "relaxed_in": "r²SCAN", "starting_structure": "a calculated one from the Alexandria database"}, "ground_state": {"method": "r²SCAN", "program": "dft", "energy_above_hull_meV_per_atom": 83, "band_gap_eV": 0.0, "magnetic_order": "antiferromagnetic", "kind_of_order_is_decided_in_this_method": false}, "notes_on_the_results": {"notes": ["The remaining notes are on the crystal's structure and ground state.", "The magnetic order is undecided, since the lowest states are too close to rank with confidence. DFT often gives a metal weak moments that the real one lacks, so this one's may not be real."]}, "run_times": {"this_property": ["HSE06 single point with band energies (24 atoms, 40 k-points, bands at 4 k-points, spin-polarised): 2.3 min on 32 vCPUs (AMD EPYC).", "PBEsol+U single point (24 atoms, 8 k-points, spin-polarised): 15 s on 4 vCPUs (AMD EPYC).", "HSE06 single point (24 atoms, 40 k-points, spin-polarised): 1.9 min on 32 vCPUs (AMD EPYC).", "Together these used 2.2 vCPU-hours."]}}